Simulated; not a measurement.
{"formula": "Ti4WGa3", "space_group": "I4/mmm", "property": "relaxed structure and formation energy", "method": {"name": "r²SCAN", "program": "dft", "known_error": "On alloys and other crystals with few anions or none in our tests, it missed measured formation enthalpies by 0.05 eV per atom and volumes by 1.5% on average. Its competing phases and elements may have used any of our builds. Put on one zero, their energies agreed within 0.13 meV per atom in nine of ten, but about one magnetic run in fifty ended in another state."}, "notes": ["A learned potential took the relaxation's first steps, and DFT finished it. No distortion of lower symmetry was looked for, except any that an order of spins or orbitals brings, so the crystal may be unstable against one.", "The values with spin–orbit coupling rest on a further run, with no atom moved. All the others leave it out.", "The hull is built from a list of measured and predicted phases of these elements, in the same method. Most of those were relaxed by a learned potential and then loosely by DFT, which in a few left the potential's cell as it was.", "In our tests the cohesive energies of 22 transition metals missed by 0.4 eV per atom on average, and a compound carries its elements' errors in proportion.", "The states at the Fermi level are averaged over about 0.1 eV.", "A label such as Ga1 counts that element's sites, in the structure's order.", "The formation energy is relative to ω-Ti (lower in r²SCAN than its usual form), bcc W and α-Ga.", "Our list of phases has no other structure of this formula, so none was compared."], "values": {"formation_energy_eV_per_atom": -0.409, "energy_above_hull_meV_per_atom": 44, "cohesive_energy_eV_per_atom": 4.81, "band_gap_eV": 0.0, "states_at_fermi_level_per_eV_per_atom": 0.59, "unenhanced_sommerfeld_coefficient_mJ_per_K2_per_mol_of_atoms": 1.39, "density_g_per_cm3": 7.79, "volume_Å3_per_atom": 15.58, "magnetic_order": "none", "formation_energy_with_spin_orbit_eV_per_atom": -0.403, "band_gap_with_spin_orbit_eV": 0.0, "states_at_fermi_level_with_spin_orbit_per_eV_per_atom": 0.6, "dimensions_of_bonding": 3, "is_polar": false, "nearest_neighbours_Å": {"Ti–Ga": 2.68, "Ti–W": 2.71}, "neighbours": {"Ti": "6 Ga (2 at 2.68, 2 at 2.71 and 2 at 2.80 Å), 2 W at 2.71 Å and 6 Ti (4 at 3.12, 1 at 3.16 and 1 at 3.25 Å)", "W": "8 Ti at 2.71 Å and 6 Ga (2 at 3.11 and 4 at 3.12 Å)", "Ga1": "8 Ti at 2.71 Å and 4 W at 3.12 Å", "Ga2": "8 Ti (4 at 2.68 and 4 at 2.80 Å), 1 W at 3.11 Å and 4 Ga at 3.12 Å"}, "lowest_mixture_of_other_formulas": [{"formula": "Ti5Ga3", "space_group": "I4/mcm", "share_of_atoms": 0.467, "formation_energy_eV_per_atom": -0.507, "structure_is_from": "the Materials Project"}, {"formula": "TiGa", "space_group": "P4/mmm", "share_of_atoms": 0.4, "formation_energy_eV_per_atom": -0.527, "structure_is_from": "the Materials Project"}, {"formula": "TiW15", "space_group": "Pm-3m", "share_of_atoms": 0.133, "formation_energy_eV_per_atom": -0.043, "structure_is_from": "our own calculations"}], "energy_above_that_mixture_meV_per_atom": 44}, "structure": {"cell": {"a": 4.409, "c": 12.821}, "sites": [["Ti", "8g", 0, 0.5, 0.1233], ["W", "2a", 0, 0, 0], ["Ga", "2b", 0, 0, 0.5], ["Ga", "4e", 0, 0, 0.2423]], "relaxed_in": "r²SCAN", "before_relaxation": {"source": "a calculated one from the Alexandria database", "space_group": "I4/mmm", "cell": {"a": 4.429, "c": 12.912}, "sites": [["Ti", "8g", 0, 0.5, 0.1229], ["W", "2a", 0, 0, 0], ["Ga", "2b", 0, 0, 0.5], ["Ga", "4e", 0, 0, 0.2427]]}}, "notes_on_the_results": {"notes": ["No lower state came from starting with parallel or opposed spins. The first, coarse run had moments, which died in the relaxation."]}, "run_times": {"relaxation_and_ground_state": ["The learned potential PET-MAD, first guess at the structure, which DFT may not use (8 atoms): 16 s on 4 vCPUs (AMD EPYC).", "r²SCAN single point, 12 runs: from 6 s (8 atoms, 243 k-points, light settings) to 24 s (16 atoms, 128 k-points, spin-polarised, light settings) on 4 vCPUs (AMD EPYC), summing to 2.7 min.", "r²SCAN relaxation, 2 runs (8 atoms, 288 k-points, spin-polarised, 6 steps): 10 to 12 s each on 16 vCPUs (AMD EPYC).", "r²SCAN single point with band energies (8 atoms, 400 k-points, bands at 172 k-points): 19 s on 4 vCPUs (AMD EPYC).", "r²SCAN single point with density of states (8 atoms, 147 k-points, 1,176-point k-mesh for the density of states): 12 s on 4 vCPUs (AMD EPYC).", "r²SCAN+SOC single point with density of states (8 atoms, 147 k-points, 1,176-point k-mesh for the density of states): 13 s on 16 vCPUs (AMD EPYC).", "Together these used 23 vCPU-minutes."]}}